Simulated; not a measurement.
{"formula": "BeInPO4", "space_group": "Pna2_1", "property": "spin–orbit splittings at the band edges", "method": {"name": "r²SCAN with spin–orbit coupling", "program": "dft", "known_error": "In our tests on 11 semiconductors with no atom heavier than tellurium, r²SCAN's split-off energies were typically 5% under the measured ones (in Carrier and Wei, arXiv:cond-mat/0403409), while its gaps are usually too narrow, and its spin splittings have had only one test against measurement (Sakano et al., arXiv:1205.3005)."}, "notes": ["The bands, and so the gap, were made self-consistent with spin–orbit coupling, with no atom moved.", "Coordinates of k are in the reciprocal axes of the conventional cell.", "The remaining notes are on the crystal's structure and ground state.", "The gap in r²SCAN is typically 20 to 30% too narrow, by our tests."], "structure": {"cell": {"a": 9.516, "b": 7.904, "c": 4.762}, "sites": [["Be", "4a", 0.1438, 0.1156, 0], ["In", "4a", 0.0565, 0.3644, 0.4792], ["P", "4a", 0.165, 0.9156, 0.5029], ["O", "4a", 0.0198, 0.8363, 0.5511], ["O", "4a", 0.1785, 0.0804, 0.6742], ["O", "4a", 0.1894, 0.9552, 0.1909], ["O", "4a", 0.2225, 0.2895, 0.1038]], "relaxed_in": "r²SCAN", "starting_structure": "a guess, made by putting other elements into another crystal's structure, and relaxing or resizing it with learned potentials"}, "values": {"r²SCAN_gap_without_the_coupling_eV": 2.76, "r²SCAN_gap_with_the_coupling_eV": 2.73, "valence_top_at": "Γ", "conduction_bottom_at": "near k = (0.5, 0.5, 0.26)", "valence_spin_splitting_meV": 0, "valence_spin_splitting_coefficient_α_eV_Å": "under 0.05", "conduction_spin_splitting_meV": 0}, "ground_state": {"method": "r²SCAN", "program": "dft", "energy_above_hull_meV_per_atom": 0, "magnetic_order": "none"}, "notes_on_the_results": {"notes": ["Without the coupling, neither edge is a threefold level that lies clear of the other bands, so no split-off energy is given.", "Spins at the valence edge: the band's two branches lie within 1 meV of each other. Near Γ they have no splitting that is linear in k, or one with a coefficient under 0.05 eV Å. The fit gives about 0.006, which is too small to be resolved here.", "Spins at the conduction edge: the band's two branches lie within 1 meV of each other. The edge is a valley away from the k-points at which time reversal makes them meet, so it has no linear coefficient."]}, "run_times": {"this_property": ["r²SCAN+SOC single point with band energies (28 atoms, 45 k-points, with a search for the band edges over many further k-points): 69 s on 16 vCPUs (AMD EPYC)."]}}